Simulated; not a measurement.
{"formula": "Li6Ho(BO3)3", "space_group": "P2_1/c", "property": "point defect", "of": {"defect": "N on O's site", "site": ["O", "4e", 0.3526, 0.6854, 0.1648]}, "method": {"name": "HSE06 supercell at one k-point, with the atoms held where r²SCAN left them after a search in PBEsol, and corrected for its size", "program": "VASP 6.6.1, with our DFT code for the band gap and the permittivities, and pydefect 0.10.1 for the correction"}, "notes": ["Only the nearest neighbours are listed, so longer bonds may be left out.", "The remaining notes are on the crystal's structure and ground state.", "Ho is calculated as trivalent, with its 4f electrons held in the core, so their moment and levels are left out. Its PAW file is pslibrary's, regenerated with an added f projector that was set by agreement with VASP.", "The gap in r²SCAN is usually too narrow, but the 4f levels that are left out, above all Pr's and Tb's, can really lie inside a wide gap, and make the real one narrower still."], "caution": "Some of these results are doubtful; see the notes after them.", "structure": {"cell": {"a": 7.144, "b": 16.285, "c": 6.611, "beta": 105.28}, "sites": [["Li", "4e", 0.0459, 0.03, 0.1705], ["Li", "4e", 0.0609, 0.7049, 0.0457], ["Li", "4e", 0.1936, 0.5347, 0.0557], ["Li", "4e", 0.2154, 0.2058, 0.8657], ["Li", "4e", 0.3643, 0.0531, 0.9166], ["Li", "4e", 0.4291, 0.0037, 0.3236], ["Ho", "4e", 0.4194, 0.6903, 0.8475], ["B", "4e", 0.0599, 0.6155, 0.6892], ["B", "4e", 0.2147, 0.1213, 0.5001], ["B", "4e", 0.4145, 0.6354, 0.3381], ["O", "4e", 0.0363, 0.0884, 0.4141], ["O", "4e", 0.0782, 0.6987, 0.7292], ["O", "4e", 0.1076, 0.0788, 0.9241], ["O", "4e", 0.2237, 0.5685, 0.7711], ["O", "4e", 0.2409, 0.2032, 0.5581], ["O", "4e", 0.3526, 0.6854, 0.1648], ["O", "4e", 0.3818, 0.0744, 0.5401], ["O", "4e", 0.4104, 0.5525, 0.3238], ["O", "4e", 0.491, 0.674, 0.5289]], "relaxed_in": "r²SCAN", "starting_structure": "a measured one from the Crystallography Open Database"}, "values": {"host_band_gap_eV": 6.59, "stable_charges": [1, 0, -1], "transition_levels": [{"charges": "+1/0", "above_valence_band_eV": 0.75, "below_conduction_band_eV": 5.84}, {"charges": "0/-1", "above_valence_band_eV": 2.39, "below_conduction_band_eV": 4.2}]}, "ground_state": {"method": "r²SCAN", "program": "our DFT code", "energy_above_hull_meV_per_atom": 2, "magnetic_order_without_4f_moments": "none"}, "notes_on_the_results": {"notes": ["Charges from +1 to −1 were calculated, in a supercell of 228 atoms whose images lie 10.9 Å apart. There, at one mean-value k-point, away from Γ, VASP relaxed eleven defect structures with PBEsol, and then, with r²SCAN, the best at each charge that the defect held. A relaxation stops, often at its first step in the second functional, once it is predicted to gain under 4 meV more in the first or 8 meV in the second, and that gain is counted. One that runs out of steps may have up to 50 meV left. The size correction (after Kumagai and Oba) uses a static permittivity of 6.9 to 9.0 by axis. Of three sites it is on the one that is lowest at a charge of −1, by 0.40 and 0.40 eV in PBEsol. Its other charges were started only there, and on another site its levels may differ. Of the nine sites that O has, only three were calculated.", "VASP then ran HSE06 on three of the defect's structures and on the perfect cell, with the atoms held. Those are the states that were stable in r²SCAN or might become so, and the hybrid hasn't tested any other charge. The valence-band top is the perfect cell's highest level, moved by r²SCAN's step from its k-point to the true top, and the gap of 6.6 eV is HSE06's by our DFT code. The 4f electrons of Ho are held in the core, so any band edge, level or trapping that they would bring is left out.", "As the Fermi level rises through the gap, the defect's charge goes from +1 to 0, then −1. (+1/0) lies 0.75 eV above the valence-band top and 5.84 eV below the conduction-band bottom. (0/−1) lies 2.39 eV above the valence-band top and 4.20 eV below the conduction-band bottom.", "Counting from the valence-band top, the study from r²SCAN's energies, in the same gap, has (+1/0) at 0.67 eV; (0/−1) at 2.48 eV.", "At a charge of −1, it has 1 B at 1.41 Å, 2 Li at 2.03 to 2.19 Å and 1 Ho at 2.20 Å, where O had 1 B at 1.38 Å, 1 Li at 2.05 Å and 1 Ho at 2.27 Å. At a charge of 0, with one unpaired electron and 66% of the atoms' spin on one N, it has 1 B at 1.42 Å and 1 Li at 2.07 Å, where O had 1 B at 1.38 Å and 1 Li at 2.05 Å. At a charge of +1, it has 1 B at 1.39 Å and 1 Li at 2.17 Å, where O had 1 B at 1.38 Å and 1 Li at 2.05 Å, and lies 0.3 Å off the site.", "In the study in r²SCAN, the last hole at a charge of +1 is bound hardly more deeply, if at all, than one that traps itself in the perfect crystal, which gains 0.93 eV with its self-interaction avoided. So it may belong or pass to the host, and that charge may not be stable. HSE06 often makes so wide a gap too narrow, by a few tenths of an eV or, in the widest, by over 2 eV, so levels may lie further from one edge or both than is given, and one just inside the true gap may be missed."], "on_the_method": {"known_error": "Only two deep acceptors' levels were checked, which were 0.06 and 0.13 eV deeper than measured."}}, "run_times": {"this_property": ["Our DFT code, r²SCAN single point (76 atoms, 16 k-points): 13 s on 16 vCPUs (AMD EPYC).", "Our DFT code, HSE06 single point (76 atoms, 10 k-points): 3.0 min on 32 vCPUs (AMD EPYC).", "Our DFT code, r²SCAN single point with band energies (76 atoms, 24 k-points, bands at 4 k-points): 19 s on 16 vCPUs (AMD EPYC).", "Our DFT code, r²SCAN DFPT Γ-point phonons, permittivity and Born charges with their ground state (76 atoms, 16 k-points): 1.8 h on 16 vCPUs (AMD EPYC).", "pydefect, finite-size charge corrections, 12 runs: 3 to 5 s each on 4 vCPUs (AMD EPYC), summing to 47 s.", "Its runs, timed or not, include those on the perfect crystal, and the semilocal search for the defect's structures."]}}